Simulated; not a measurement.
{"formula": "Mn4Co3Pt", "space_group": "Pmmm", "property": "magnetic moments under pressure", "method": {"name": "r²SCAN, from cells of slightly less and more volume with the shape and atoms relaxed, at 0 K", "program": "dft", "known_error": "In our tests of r²SCAN on three strongly magnetic metals, the net moment's fall with pressure was within 12% of the measured one in two of them, but three times too small in YFe₂, and in 29 crystals whose d ln m/d ln V was 1 or more, another meta-GGA found no magnetic order in half, and typically differed by a factor of two in the rest."}, "notes": ["r²SCAN can give V, Cr or Mn moments that are too large, or that the real metal lacks, and may then make it far too soft. In one test, on ten metals in which a third or more of the atoms were of those elements and had at least 1 μB, three bulk moduli were 24 to 43% below the measured ones, and the rest within 18%.", "The values leave out spin–orbit coupling.", "The remaining notes are on the crystal's structure and ground state.", "r²SCAN puts the magnetic metals Cr, Fe and Co too low in energy beside many of their compounds, so one that has been made can seem unstable, most of all where that element is among its competing phases.", "r²SCAN can give a metal moments that are too large, or that the real one lacks, and can choose the wrong order.", "r²SCAN's large moments on Mn made several metals' volumes over 5% too large in our tests."], "values": {"log_moment_slope_with_log_volume": 0.26, "hydrostatic_bulk_modulus_GPa": 193}, "structure": {"cell": {"a": 2.916, "b": 4.15, "c": 8.231}, "sites": [["Mn", "1a", 0, 0, 0], ["Mn", "1c", 0, 0, 0.5], ["Mn", "2r", 0, 0.5, 0.2345], ["Co", "1f", 0.5, 0.5, 0], ["Co", "2s", 0.5, 0, 0.2473], ["Pt", "1h", 0.5, 0.5, 0.5]], "relaxed_in": "r²SCAN", "starting_structure": "a calculated one from the Alexandria database"}, "ground_state": {"method": "r²SCAN", "program": "dft", "energy_above_hull_meV_per_atom": 85, "magnetic_order": "ferromagnetic"}, "notes_on_the_results": {"notes": ["With 2% less and more volume (steps of 0.02 in ln V), and the shape and atoms relaxed, in the same magnetic order, the pressure changes by +4.07 and −3.66 GPa, which is a bulk modulus of 193 GPa. Each 1% of volume changes a by 0.32%, b by 0.33% and c by 0.35%.", "The integral of the spin density's size, which is 2.34 μB per atom, changes by −0.50% when squeezed and by +0.54% when stretched, so d ln m/d ln V is 0.26. The net moment changes by −0.029 and +0.037 μB per formula unit."]}, "run_times": {"this_property": ["r²SCAN relaxation in a fixed cell, 8 runs (8 atoms, 864 k-points, spin-polarised): from 12 s to 68 s (both of those: 2 steps) on 16 vCPUs, summing to 4.3 min."]}}